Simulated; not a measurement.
{"formula": "Cs4CeSm3S8", "space_group": "R-3m", "property": "magnetic ground state among collinear orders", "method": {"name": "r²SCAN+rVV10", "program": "our DFT code", "known_error": "On compounds of Ce, Yb and the actinides in our tests, it told rightly whether a magnet has a net moment or is an antiferromagnet in 29 of 41, and gave moments to 30 of 43 that have no magnetic order. Its competing phases and elements may have used any of our builds. Put on one zero, their energies agreed within 0.13 meV per atom in nine of ten, but about one magnetic run in fifty ended in another state."}, "notes": ["The moments are spins alone, and a site's is that within a sphere whose radius is about 0.4 of its atom's shortest bond.", "Sm is calculated as trivalent, with its 4f electrons held in the core, so their moment and levels are left out. Its PAW file is pslibrary's, regenerated with an added f projector that was set by agreement with VASP.", "r²SCAN leaves the 4f electron of trivalent Ce at the Fermi level, which can make an insulator a metal. A partly filled 4f shell has several states in r²SCAN, and a calculation can end in one that is up to 0.1 eV per atom above the lowest. Sm's empty 4f level may really lie below the conduction band, and narrow the gap.", "Beside the open 4f shell of trivalent Ce, Eu or Yb, the gap in r²SCAN+rVV10 usually opens at the 4f levels, and was 4 to 8 times too narrow in our tests on five oxides.", "The moment on Ce is the spin alone, without the orbital moment, which opposes the spin and is usually larger."], "caution": "Some of these results are doubtful; see the notes after them.", "values": {"magnetic_order_without_the_4f_moments_of_Sm": "ferromagnetic", "kind_of_order_is_decided_in_this_method": false, "net_moment_without_the_4f_moments_of_Sm_μB_per_formula_unit": 1.0, "magnetisation_without_the_4f_moments_of_Sm_T": 0.024, "site_moments_without_the_4f_moments_of_Sm_μB": {"Ce": 0.99}, "list_of_orders": [{"order": "spins opposed in 2/3 of the Ce–Ce pairs at 8.35 Å and 2/3 at 9.37 Å", "energy_meV_per_magnetic_atom": -0.2}, {"order": "parallel spins", "energy_meV_per_magnetic_atom": 0}, {"order": "spins opposed in 2/3 of the Ce–Ce pairs at 8.35 Å and 1/3 at 9.37 Å", "energy_meV_per_magnetic_atom": 2.1}, {"order": "spins opposed in none of the Ce–Ce pairs at 8.35 Å and all at 9.37 Å", "energy_meV_per_magnetic_atom": 2.1}]}, "structure": {"cell": {"a": 8.349, "c": 24.109}, "sites": [["Cs", "3a", 0, 0, 0], ["Cs", "9e", 0.5, 0, 0], ["Ce", "3b", 0, 0, 0.5], ["Sm", "9d", 0.5, 0, 0.5], ["S", "6c", 0, 0, 0.2287], ["S", "18h", 0.1645, 0.8355, 0.1044]], "relaxed_in": "r²SCAN+rVV10", "starting_structure": "a calculated one from the Alexandria database"}, "ground_state": {"method": "r²SCAN+rVV10", "program": "our DFT code", "energy_above_hull_meV_per_atom": 4}, "notes_on_the_results": {"notes": ["By their coarse meshes of k-points, the list's energies can be several meV off.", "The magnetic order is undecided, since the lowest states are too close to rank with confidence. One of them has opposed spins and no net moment, and the values are for another.", "No state is clearly lower than this one, of those found from five collinear starts. The list's distances and energies, per Ce, are from rougher runs with fewer k-points, on the structure relaxed from parallel spins. With the full k-points, and relaxed only where that promised a gain, the best other state lies 0.1 meV per Ce lower. That is so slight that parallel spins are shown by convention. The list leaves out the state without moments, which lies at +636."]}}